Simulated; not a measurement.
{"formula": "K3Tl3MgBr8", "space_group": "R-3m", "property": "relaxed structure and formation energy", "method": {"name": "r²SCAN+rVV10", "program": "our DFT code"}, "notes": ["A learned potential took the relaxation's first steps, and DFT finished it. No distortion of lower symmetry was looked for, except any that an order of spins or orbitals brings, so the crystal may be unstable against one.", "The values with spin–orbit coupling rest on a further run, with no atom moved. All the others leave it out. In our tests on six compounds, our DFT code and VASP differed by 0.01 eV per atom on average in the coupling's effect on the formation energy.", "The hull is built from a list of measured and predicted phases of these elements, in the same method. Most of those were relaxed by a learned potential and then loosely by DFT, which in a few left the potential's cell as it was.", "Without spin–orbit coupling, which lowers free atoms of Tl, Pb, Bi and Po, the cohesive energy is too high.", "A label such as Br1 counts that element's sites, in the structure's order.", "The formation energy is relative to bcc K, hcp Tl, hcp Mg and solid Br₂.", "Our list of phases has no other structure of this formula, so none was compared.", "Without spin–orbit coupling, the gap in r²SCAN+rVV10 of a halide of Tl or Pb is typically about 10% too narrow.", "With spin–orbit coupling a gap in r²SCAN+rVV10 is usually too narrow, so it needn't be nearer the real one than the gap without."], "values": {"formation_energy_eV_per_atom": -1.481, "energy_above_hull_meV_per_atom": 41, "cohesive_energy_eV_per_atom": 3.05, "band_gap_eV": 3.82, "gap_is_direct": true, "least_direct_gap_eV": 3.82, "density_g_per_cm3": 4.22, "volume_Å3_per_atom": 36.54, "magnetic_order": "none", "formation_energy_with_spin_orbit_eV_per_atom": -1.445, "band_gap_with_spin_orbit_eV": 3.55, "least_direct_gap_with_spin_orbit_eV": 3.55, "dimensions_of_bonding": 3, "is_polar": false, "nearest_neighbours_Å": {"Mg–Br": 2.72, "K–Br": 3.21, "Tl–Br": 3.28}, "neighbours": {"K": "6 Br (2 at 3.21 and 4 at 3.26 Å) [KBr₆ octahedron, angles 72 to 108°]", "Tl": "6 Br (2 at 3.28 and 4 at 3.32 Å) [TlBr₆ octahedron, angles 71 to 109°]", "Mg": "6 Br at 2.72 Å [MgBr₆ octahedron]", "Br1": "3 K at 3.21 Å and 3 Tl at 3.28 Å", "Br2": "1 Mg at 2.72 Å, 2 K at 3.26 Å and 2 Tl at 3.32 Å"}, "lowest_mixture_of_other_formulas": [{"formula": "TlBr", "space_group": "Pm-3m", "share_of_atoms": 0.4, "formation_energy_eV_per_atom": -0.954, "structure_is_from": "the Materials Project"}, {"formula": "KMgBr3", "space_group": "Pnma", "share_of_atoms": 0.333, "formation_energy_eV_per_atom": -1.839, "structure_is_from": "Alexandria"}, {"formula": "KBr", "space_group": "Fm-3m", "share_of_atoms": 0.267, "formation_energy_eV_per_atom": -1.979, "structure_is_from": "the Materials Project"}], "energy_above_that_mixture_meV_per_atom": 41}, "structure": {"cell": {"a": 9.134, "c": 22.757}, "sites": [["K", "9d", 0.5, 0, 0.5], ["Tl", "9e", 0.5, 0, 0], ["Mg", "3b", 0, 0, 0.5], ["Br", "6c", 0, 0, 0.2473], ["Br", "18h", 0.1408, 0.8592, 0.5688]], "relaxed_in": "r²SCAN+rVV10", "before_relaxation": {"source": "a calculated one from the Alexandria database", "space_group": "R-3m", "cell": {"a": 9.347, "c": 23.084}, "sites": [["K", "9d", 0.5, 0, 0.5], ["Tl", "9e", 0.5, 0, 0], ["Mg", "3b", 0, 0, 0.5], ["Br", "6c", 0, 0, 0.2475], ["Br", "18h", 0.1392, 0.8608, 0.5685]]}}, "notes_on_the_results": {"notes": ["Through its 6 Br, Tl shares edges with 4 Tl and 2 Mg. Through its 6 Br, Mg shares edges with 6 Tl. That count leaves out K.", "No moments survive from a start with parallel spins.", "The band gap is direct, at the zone-boundary point k = (0, 0, 1.5). Here k is in the reciprocal axes of the conventional cell."], "on_the_method": {"known_error": "On compounds with a large volume per atom in our tests, it missed measured formation enthalpies by 0.06 eV per atom and volumes by 1.7% on average. Its competing phases and elements may have used any of our builds. Put on one zero, their energies agreed within 0.13 meV per atom in nine of ten, but about one magnetic run in fifty ended in another state."}}, "run_times": {"relaxation_and_ground_state": ["The learned potential PET-MAD, first guess at the structure, which DFT may not use (15 atoms): 18 s on 4 vCPUs (AMD EPYC).", "Our DFT code, r²SCAN+rVV10 single point, 2 runs (15 atoms, 16 k-points): 10 s and 18 s (spin-polarised) on 4 vCPUs (Intel Xeon).", "Our DFT code, r²SCAN+rVV10 relaxation (15 atoms, 16 k-points, 6 steps): 21 s on 4 vCPUs (Intel Xeon).", "Our DFT code, r²SCAN+rVV10 relaxation (15 atoms, 4×4×4 k-mesh, 2 steps): 5 s on 16 vCPUs (AMD EPYC).", "Our DFT code, r²SCAN+rVV10 single point with band energies, 2 runs (15 atoms, 16 k-points): 8 s (bands at 28 k-points) and 11 s (bands at 19 k-points) on 16 vCPUs (Intel Xeon).", "Our DFT code, r²SCAN+rVV10+SOC single point with band energies, 2 runs (15 atoms, 16 k-points): 7 s (bands at 6 k-points) and 10 s (with a search for the band edges over many further k-points) on 16 vCPUs (Intel Xeon).", "Together these used 15 vCPU-minutes."]}}